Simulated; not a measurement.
{"formula": "Ag2CdCl5", "space_group": "Cmcm", "property": "band gap", "method": {"name": "HSE06, without phonons or spin–orbit coupling", "program": "dft", "known_error": "In our tests HSE06 closed several narrow gaps, of up to 0.3 eV, and an optical one of 0.75 eV. A zero can also be false where the real crystal has a lower symmetry."}, "notes": ["The calculation keeps the crystal's symmetry, so it could miss a gap that needs orbitals or charges to order, or atoms to pair."], "caution": "The crystal's structure or ground state is in some doubt; see the notes after the results.", "values": {"band_gap_eV": 0.0}, "structure": {"cell": {"a": 5.124, "b": 12.767, "c": 12.618}, "sites": [["Ag", "8f", 0, 0.1474, 0.0616], ["Cd", "4c", 0, 0.7803, 0.25], ["Cl", "4c", 0, 0.2146, 0.25], ["Cl", "8f", 0, 0.0691, 0.6183], ["Cl", "8f", 0, 0.342, 0.5774]], "relaxed_in": "r²SCAN+rVV10", "starting_structure": "a calculated one from the Alexandria database"}, "ground_state": {"method": "r²SCAN+rVV10", "program": "dft", "energy_above_hull_meV_per_atom": 58, "band_gap_eV": 0.0, "magnetic_order": "none"}, "notes_on_the_results": {"notes": ["The remaining notes are on the crystal's structure and ground state.", "By the formula's charges, there are holes on its Ag or its anions, which r²SCAN+rVV10 may spread too far. So the real crystal may have moments or a gap, as most other salts with such holes do in our calculations."]}, "run_times": {"this_property": ["HSE06 single point with band energies (16 atoms, 81 k-points, bands at 8 k-points): 50 s on 32 vCPUs (Intel Xeon).", "HSE06 single point (16 atoms, 81 k-points): 25 s on 32 vCPUs (Intel Xeon).", "Together these used 40 vCPU-minutes."]}}